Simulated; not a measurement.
{"formula": "CaMgGeO4", "space_group": "Pnma", "property": "Seebeck coefficient against doping and temperature", "of": {"carriers": "holes"}, "method": {"name": "Boltzmann equation at a constant relaxation time, on HSE06's bands with spin–orbit coupling, as our own script fitted them to its levels and r²SCAN's", "program": "The DFT code and BoltzTraP2 26.3.1", "known_error": "In our only tests with gaps over 1 eV in r²SCAN, on three oxides and TiCoSb, whose gaps reach 2.2 eV, it fell short of all 14 measured coefficients, typically by a third. Our checks add no k-points between the lines that a note describes, so a value can occasionally be off by several times what they show, above all where many bands cross near an edge, as in a supercell."}, "notes": ["Each mass is that of one parabolic band with as many holes and the same conductivity or Seebeck coefficient.", "The values without an axis are for grains of all orientations side by side.", "While one sign of carrier conducts, the coefficient depends on how the relaxation time changes with energy, and not on its length. The second set of values has scattering in proportion to the density of states, which in doped crystals missed measurements by more, nearly always falling short, and sometimes had the wrong sign.", "Doping only moves the Fermi level in the static crystal's bands, which is crude at 10²¹ per cm³. Phonon drag and polarons are left out, and whether the crystal can be so doped or so heated isn't calculated.", "The remaining notes are on the crystal's structure and ground state.", "The gap in r²SCAN is typically 20 to 30% too narrow, by our tests."], "caution": "Some of these results are doubtful; see the notes after them.", "values": {"net_doping_per_cm3": [1e+18, 1e+19, 1e+20, 1e+21], "seebeck_coefficient_microvolt_per_K": {"300 K": [715, 517, 322, 149], "600 K": [802, 604, 406, 213], "900 K": [847, 649, 451, 254]}, "seebeck_coefficient_with_scattering_by_density_of_states_microvolt_per_K": {"300 K": [647, 449, 255, 96], "600 K": [744, 546, 349, 159], "900 K": [796, 597, 399, 203]}, "seebeck_coefficient_by_axis_microvolt_per_K": {"a": {"300 K": [717, 519, 323, 146], "600 K": [809, 610, 413, null], "900 K": [null, null, null, null]}, "b": {"300 K": [699, 501, 307, 140], "600 K": [788, 590, 392, 199], "900 K": [832, 634, 435, 239]}, "c": {"300 K": [748, 550, 354, 168], "600 K": [817, 618, 420, 223], "900 K": [861, 662, 464, 267]}}, "conductivity_over_relaxation_time_1e18_per_ohm_m_s": {"300 K": [0.0068, 0.068, 0.67, 6.0], "600 K": [0.0049, 0.049, 0.48, 4.5], "900 K": [0.0035, 0.035, 0.34, 3.2]}, "conductivity_over_relaxation_time_by_axis_1e18_per_ohm_m_s": {"a": {"300 K": [0.0071, 0.07, 0.7, 6.2], "600 K": [0.0052, 0.052, 0.51, null], "900 K": [null, null, null, null]}, "b": {"300 K": [0.0093, 0.093, 0.9, 7.4], "600 K": [0.0059, 0.059, 0.59, 5.3], "900 K": [0.0039, 0.039, 0.39, 3.6]}, "c": {"300 K": [0.0041, 0.041, 0.41, 4.3], "600 K": [0.0035, 0.035, 0.35, 3.4], "900 K": [0.0027, 0.027, 0.26, 2.5]}}, "fermi_level_below_the_valence_band_top_eV": {"300 K": [-0.15, -0.09, -0.03, 0.05], "600 K": [-0.37, -0.25, -0.13, 0.0], "900 K": [-0.61, -0.43, -0.25, -0.07]}, "conductivity_mass_in_electron_masses": {"300 K": [4.1, 4.1, 4.2, 4.7], "600 K": [5.8, 5.8, 5.8, 6.3], "900 K": [8.1, 8.1, 8.2, 8.7]}, "seebeck_mass_in_electron_masses": {"300 K": [5.6, 5.6, 5.6, 6.0], "600 K": [5.5, 5.5, 5.5, 5.4], "900 K": [5.2, 5.2, 5.2, 5.1]}, "highest_power_factor_over_relaxation_time_1e10_W_per_m_K2_s": {"300 K": 13, "600 K": 20, "900 K": 21}, "doping_at_that_power_factor_per_cm3": {"300 K": 1e+21, "600 K": 1e+21, "900 K": 1e+21}, "seebeck_coefficient_at_that_power_factor_microvolt_per_K": {"300 K": 149, "600 K": 213, "900 K": 254}, "gap_of_these_bands_eV": 5.56}, "structure": {"cell": {"a": 11.241, "b": 6.379, "c": 4.993}, "sites": [["Ca", "4c", 0.2255, 0.25, 0.488], ["Mg", "4a", 0, 0, 0], ["Ge", "4c", 0.42, 0.25, 0.9214], ["O", "4c", 0.0577, 0.25, 0.7559], ["O", "4c", 0.4209, 0.25, 0.2693], ["O", "8d", 0.1474, 0.5319, 0.2645]], "relaxed_in": "r²SCAN", "starting_structure": "a calculated one from the Materials Project"}, "ground_state": {"method": "r²SCAN", "program": "dft", "energy_above_hull_meV_per_atom": 0, "magnetic_order": "none"}, "notes_on_the_results": {"notes": ["The bands are r²SCAN's, corrected by a fit to HSE06's own levels at 38 k-points. Near the edges the fit misses a point that is left out of it by about 5 meV, on average.", "The bands have a gap of 5.56 eV, against a gap of 4.45 eV in r²SCAN with spin–orbit coupling.", "Within 0.3 eV of their top, the valence bands have maxima at Γ (one valley), at Γ (one valley, 0.05 eV lower), at Γ (one valley, 0.08 eV lower), at the zone-boundary point k = (0.5, 0.5, 0.5) (one valley, shared by 2 bands, 0.18 eV lower) and further off at other points. Here k is in the reciprocal axes of the conventional cell. Valleys with a barrier of under 15 meV between them count as one. Where two bands cross, the interpolation can make the crossing look like a valley.", "The sums count the calculated bands' states within 1.2 eV of the band edges, with BoltzTraP2's limit on the Fermi function's argument (fd._FD_XMAX) set to 60. For the second set, our script finds the mean squared velocity at each energy in bins of 0.005 meV, on up to eight randomly shifted k-meshes.", "BoltzTraP2 interpolated the bands from 240 k-points that symmetry leaves distinct, and misses further points near the edges by about 1 meV. The crystal's lattice planes lie up to 11.2 Å apart, so each k-point near a band edge was put on a line of 12 across the zone, at right angles to those planes. As a check, the sums were repeated with lines of half as many, and with a Fourier series that is smoother from one line to the next, each time with other random shifts. That changes the given tables of Seebeck coefficients and conductivities by 5% or less, with a coefficient's size taken as at least 86 μV/K and at most 500. Any that it changes by over 5%, or doesn't give, is null, as is an axis's coefficient wherever its conductivity is. So is any mass or power factor that rests on one, or itself changes by over 10%, or whose best doping isn't settled.", "The highest power factor is sought among the dopings of 10¹⁷ to 10²¹ per cm³ that give the coefficient the carriers' own sign, and leave the Fermi level within 0.5 eV of the gap. At 300, 600 and 900 K it is still rising at one of those limits."]}, "run_times": {"this_property": ["r²SCAN+SOC single point with band energies, 4 runs (28 atoms, 24 k-points): from 21 s (bands at 8 k-points) to 69 s (bands at 60 k-points) on 16 vCPUs (AMD EPYC), summing to 2.5 min.", "Gaussian-process model of a hybrid's correction to the bands, 3 runs: 1 s each on 4 vCPUs (AMD EPYC), summing to 3 s.", "HSE06+SOC single point with band energies, 5 runs (28 atoms, 18 k-points, bands at 6 k-points, light settings): 74 to 86 s each on 32 vCPUs (AMD EPYC), summing to 6.6 min.", "r²SCAN+SOC single point with band energies, 3 runs (28 atoms, 24 k-points): from 50 s (bands at 53 k-points) to 2.4 min (bands at 52 k-points) on 16 vCPUs (Intel Xeon), summing to 5.0 min.", "BoltzTraP2, band interpolation and Boltzmann transport, 3 runs (28 atoms, 25 bands): from 32 s (240 irreducible k-points) to 41 s (166 irreducible k-points) on 4 vCPUs (AMD EPYC), summing to 1.9 min.", "BoltzTraP2, band interpolation and search for valleys (28 atoms, 25 bands, 88 irreducible k-points): 3 s on 4 vCPUs (AMD EPYC).", "Together these used 5.7 vCPU-hours."]}}